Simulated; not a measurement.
{"formula": "SiO2", "space_group": "P-1", "property": "Bader charges", "method": {"name": "r²SCAN, with Bader's analysis of the density", "program": "our DFT code", "known_error": "In our tests on over 100 crystals, our DFT code's and VASP's mean charges of an element differed by 0.01 e in the median, and by about 0.3 e at most, in perchlorates, where our DFT code's match a calculation with all the electrons."}, "notes": ["A Bader charge is not an oxidation state: in a salt it's usually smaller, and in an alloy it also counts how the atoms share the space.", "Our own script averages the atoms' charges, and gives any maximum of the density on a bond between two like atoms of a non-metal or metalloid to those atoms.", "The remaining notes are on the crystal's structure and ground state.", "The gap in r²SCAN is typically 20 to 30% too narrow, by our tests."], "caution": "The crystal's structure or ground state is in some doubt; see the notes after the results.", "structure": {"cell": {"a": 5.032, "b": 12.697, "c": 14.832, "alpha": 103.11, "beta": 91.11, "gamma": 100.7}, "sites": [["Si", "2i", 0.1125, 0.097, 0.1444], ["Si", "2i", 0.1384, 0.1469, 0.9427], ["Si", "2i", 0.2225, 0.5282, 0.3913], ["Si", "2i", 0.2284, 0.5822, 0.8704], ["Si", "2i", 0.2994, 0.7154, 0.0724], ["Si", "2i", 0.3289, 0.7824, 0.7717], ["Si", "2i", 0.341, 0.5578, 0.1988], ["Si", "2i", 0.3392, 0.6112, 0.5965], ["O", "2i", 0.0174, 0.7586, 0.0744], ["O", "2i", 0.0179, 0.0318, 0.8704], ["O", "2i", 0.0524, 0.8291, 0.7829], ["O", "2i", 0.0946, 0.4584, 0.1505], ["O", "2i", 0.0992, 0.5223, 0.6245], ["O", "2i", 0.1011, 0.1331, 0.0473], ["O", "2i", 0.2873, 0.6168, 0.49], ["O", "2i", 0.2972, 0.617, 0.9812], ["O", "2i", 0.3173, 0.5885, 0.3098], ["O", "2i", 0.3343, 0.6674, 0.1625], ["O", "2i", 0.331, 0.6876, 0.828], ["O", "2i", 0.3533, 0.7319, 0.6627], ["O", "2i", 0.3768, 0.427, 0.3903], ["O", "2i", 0.3778, 0.4828, 0.8253], ["O", "2i", 0.4203, 0.1178, 0.1867], ["O", "2i", 0.4558, 0.1826, 0.9276]], "relaxed_in": "r²SCAN", "starting_structure": "a calculated one from the Materials Project"}, "values": {"mean_charges_e": {"Si": 3.37, "O": -1.68}, "mean_basin_volumes_Å3": {"Si": 2.7, "O": 18.5}}, "ground_state": {"method": "r²SCAN", "program": "our DFT code", "energy_above_hull_meV_per_atom": 16, "magnetic_order": "none"}, "notes_on_the_results": {"notes": ["The basins leave out 30% of the cell, where the density is under 0.001 electrons per bohr³.", "The remaining notes are on the crystal's structure and ground state.", "The crystal lies 16 meV per atom above another structure of this formula, a measured one (COD 9005017) in space group P3_221."]}, "run_times": {"this_property": ["Our DFT code, r²SCAN single point with Bader charges (48 atoms, 48 k-points): 32 s on 16 vCPUs (AMD EPYC)."]}}